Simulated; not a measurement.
{"formula": "TiB2", "space_group": "P6/mmm", "property": "lattice thermal conductivity", "of": {"temperature_K": 600}, "method": {"name": "the phonons' Boltzmann equation with three-phonon, four-phonon and isotope scattering but none by electrons, and wave-like tunnelling between branches, on forces from r²SCAN", "program": "The DFT code, phono3py 4.13 and FourPhonon 1.3, with our own scripts for the force constants", "known_error": "In our test on six metals, against the lattice's part in published calculations that have the electrons' scattering, three came within 15% and three were about 2 to 4 times too high, and four carbides and nitrides that we checked for their high values were 4 to 9 times too high."}, "notes": ["The conductivity is a mean over directions, for the perfect lattice as it is at 0 K, whether or not that survives to this temperature.", "The force constants were fitted to the forces in 78 randomly displaced supercells, without the long-range forces of Born charges, which need a gap.", "In r²SCAN the crystal has no gap, or one of under 0.1 eV. Heat that electrons carry, which is most of a good metal's, is left out, and so is their scattering of phonons. In our test, InAs, InSb and black phosphorus, whose calculated gaps are under 0.1 eV, came within 13% of their measured conductivities. Cu, TiC and θ-TaN came within 15% of the lattice's part in published calculations that have that scattering, but W was 4 times as high. Al was about 2 to 3.5 times as high as published even without it.", "The strongest bonds set the cubic forces' share, which says little of a loosely held atom.", "The carriers' medians are weighted by the heat that each mode carries, and that of the free path needn't be the product of the other two. These medians follow whichever modes still carry the heat, so more scattering can raise them.", "Branches are counted from the lowest at each wavevector.", "The phonons' mesh has 6,137 wavevectors, and a listed mode's share of the heat is that of all its equivalent wavevectors together. The modes nearest Γ also stand for the longer waves that the mesh misses, so their shares, and those of the lowest frequencies, depend on the mesh.", "The grains' walls are taken to scatter every phonon.", "The heat capacity and the diffusivity too are the vibrations' alone.", "The supercells' electrons are smeared by 0.2 eV, which weakens any anomaly that comes from the Fermi surface.", "Wavevectors q are in the reciprocal axes of the conventional cell."], "caution": "Some of these results are doubtful; see the notes after them.", "structure": {"cell": {"a": 3.025, "c": 3.222}, "sites": [["Ti", "1a", 0, 0, 0], ["B", "2d", "1/3", "2/3", 0.5]], "relaxed_in": "r²SCAN", "starting_structure": "a measured one from the Crystallography Open Database"}, "values": {"conductivity_W_per_m_K": 57, "conductivity_by_axis_W_per_m_K": {"a": 62, "b": 62, "c": 48}, "isotopically_pure_conductivity_W_per_m_K": 64, "conductivity_in_100_nm_grains_W_per_m_K": 29, "lattice_thermal_diffusivity_mm2_per_s": 14, "isochoric_heat_capacity_MJ_per_m3_K": 4.15, "heat_carriers": {"median_free_path_nm": 140, "median_speed_km_per_s": 6.9, "median_lifetime_ps": 17, "percent_of_heat_capacity_that_carries_half_the_heat": 0.88}, "frequency_below_which_heat_is_carried_cm-1": {"50%": 168, "90%": 604}, "percent_of_heat_by_frequency_cm-1": {"0 to 100": 20, "100 to 200": 44, "200 to 300": 18, "300 to 400": 4, "400 to 500": 2, "500 to 600": 3, "600 to 700": 5, "700 to 800": 5, "over 800": 1}, "percent_of_heat_by_branch": {"1": 33, "2": 21, "3": 31, "4": 2, "5": 2, "6": 2, "7 to 9": 9}, "modes_that_carry_the_most_heat": [{"branch": 3, "at": "q = (1/19, 0, 0)", "equivalent_wavevectors": 6, "frequency_cm-1": 82, "speed_km_per_s": 12, "lifetime_ps": 70, "percent_of_heat": 5.0}, {"branch": 3, "at": "q = (1/19, 0, 1/17)", "equivalent_wavevectors": 12, "frequency_cm-1": 105, "speed_km_per_s": 11, "lifetime_ps": 33, "percent_of_heat": 3.6}, {"branch": 1, "at": "q = (1/19, 0, 1/17)", "equivalent_wavevectors": 12, "frequency_cm-1": 65, "speed_km_per_s": 7.0, "lifetime_ps": 77, "percent_of_heat": 3.2}, {"branch": 3, "at": "q = (0, 0, 1/17)", "equivalent_wavevectors": 2, "frequency_cm-1": 64, "speed_km_per_s": 10, "lifetime_ps": 140, "percent_of_heat": 2.5}, {"branch": 3, "at": "q = (1/19, 0, 2/17)", "equivalent_wavevectors": 12, "frequency_cm-1": 151, "speed_km_per_s": 10, "lifetime_ps": 29, "percent_of_heat": 2.0}, {"branch": 3, "at": "q = (1/19, 1/19, 1/17)", "equivalent_wavevectors": 12, "frequency_cm-1": 152, "speed_km_per_s": 11, "lifetime_ps": 22, "percent_of_heat": 1.8}, {"branch": 2, "at": "q = (1/19, 0, 1/17)", "equivalent_wavevectors": 12, "frequency_cm-1": 72, "speed_km_per_s": 7.8, "lifetime_ps": 32, "percent_of_heat": 1.7}, {"branch": 1, "at": "q = (1/19, 0, 2/17)", "equivalent_wavevectors": 12, "frequency_cm-1": 99, "speed_km_per_s": 6.9, "lifetime_ps": 50, "percent_of_heat": 1.6}], "heat_capacity_weighted_anharmonic_linewidth_percent_of_frequency": 0.93, "cubic_forces_at_classical_thermal_displacements_percent_of_harmonic": 16, "four_phonon_percent_of_heat_carrying_phonons_scattering": 3, "tunnelling_percent_of_conductivity": 0}, "ground_state": {"method": "r²SCAN", "program": "dft", "energy_above_hull_meV_per_atom": 0, "magnetic_order": "none"}, "notes_on_the_results": {"notes": ["Its phonons live so long that scattering by electrons, which is left out, may well dominate. So the conductivity may be several times too high, and fall too fast with temperature.", "The conductivity would be 3% higher without four-phonon scattering, and 2% lower in the relaxation-time approximation.", "Our own correction for the longest sound waves, which phono3py's mesh samples poorly, gives 9% of the conductivity.", "A separate calculation of its harmonic spectrum, by frozen waves, found no imaginary mode at its own wavevectors."]}, "run_times": {"this_property": ["Drawing of randomly displaced supercells: 1 s on 4 vCPUs (AMD EPYC).", "r²SCAN single point, 74 runs: from 9 s (21 atoms, 96 k-points) to 37 s (30 atoms, 180 k-points) on 16 vCPUs, summing to 20 min.", "r²SCAN single point, 8 runs (18 atoms): from 17 s (96 k-points) to 28 s (108 k-points) on 4 vCPUs, summing to 3.0 min.", "phono3py and FourPhonon, phonon Boltzmann transport with three-phonon scattering and randomly sampled four-phonon processes, after a fit of force constants to given forces (3 atoms, 6,137 three-phonon q-points): 5.1 min on 16 vCPUs (AMD EPYC).", "Together these used 7.0 vCPU-hours."]}}